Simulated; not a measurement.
{"series": "Core levels after adsorption of ClF3 on metals with adsorbed O", "what_changes": "the metal, with its usual cover of O", "about": "These values are gathered from the members' own records, and the series may have further members that aren't given here. A pair of members is compared in the methods that have both. The methods disagree on it if two put it in opposite orders, each by more than any stated margin, and it's otherwise too close to tell if one is within that margin. Signs are counted likewise. A percentage is null where the mean size is within the margin. Agreement between methods doesn't show that they're right.", "quantities": [{"quantity": "F 1s binding energy from the Fermi level, in eV", "methods_and_checks": ["Plane-wave PAW DFT in VASP 6.6.1, as the difference of total energies with and without a core hole, corrected on a surface for the hole's periodic images. Each functional takes the same structure, which r²SCAN+rVV10 in our DFT code relaxed, mostly from a learned potential's proposal. Each element's binding energies are tied to one measured line, so the functionals' agreement on their size shows little, and it's their changes between members that test them. The runs have a frozen core, and on our test molecules r²SCAN's 2p shifts of Al, Si, P and S were on average 6 to 7% larger than all-electron PySCF's, by up to 0.6 eV, and some metals' were off by as large a share or more. A small shift whose initial- and final-state parts nearly cancel can be off by a larger one. A member with unlike atoms of an element gives the sort that its note names. Unless the quantity names an element, that atom can be of another element from one member to the next, as the one that binds comes first. Outside metals each face has its own zero, its vacuum level, so a change of binding energy between faces includes that of their potentials, and spectra wouldn't show it as it stands. Members can differ in their site and coverage, and their own records have the known errors."], "members": [{"member": "Ru(0001), with a quarter layer of O in hcp hollows (2×2)", "note": "1s of F in ClF3, bonded to Ru of the surface; its own record has a doubt; its sort is unchecked against measurements", "r²SCAN": 682.61, "RPBE": 682.64, "PBEsol": 682.78}, {"member": "Ir(111), with a quarter layer of O in fcc hollows (2×2)", "note": "1s of F in ClF3, bonded to Ir of the surface; its own record has a doubt; its sort is unchecked against measurements", "r²SCAN": 682.58, "RPBE": 682.64, "PBEsol": 682.77}], "agreement": {"margin": 0.1, "all methods": {"on_each_member's_sign": {"agree": 2, "disagree": 0}, "on_each_pair's_order": {"agree": 0, "disagree": 0, "too_close_to_tell": 1}}, "RPBE against r²SCAN": {"on_each_member's_sign": {"agree": 2, "disagree": 0}, "on_each_pair's_order": {"agree": 0, "disagree": 0, "too_close_to_tell": 1}, "mean_difference": 0.045, "mean_absolute_difference_as_percent_of_the_mean_size": 0.0, "mean_absolute_difference_in_changes_between_members_as_percent_of_their_mean_size": null}, "PBEsol against r²SCAN": {"on_each_member's_sign": {"agree": 2, "disagree": 0}, "on_each_pair's_order": {"agree": 0, "disagree": 0, "too_close_to_tell": 1}, "mean_difference": 0.18, "mean_absolute_difference_as_percent_of_the_mean_size": 0.0, "mean_absolute_difference_in_changes_between_members_as_percent_of_their_mean_size": null}}}, {"quantity": "shift from free ClF3's F bonded to Cl, in eV", "methods_and_checks": ["Plane-wave PAW DFT in VASP 6.6.1, as the difference of total energies with and without a core hole, corrected on a surface for the hole's periodic images. Each functional takes the same structure, which r²SCAN+rVV10 in our DFT code relaxed, mostly from a learned potential's proposal. Each element's binding energies are tied to one measured line, so the functionals' agreement on their size shows little, and it's their changes between members that test them. The runs have a frozen core, and on our test molecules r²SCAN's 2p shifts of Al, Si, P and S were on average 6 to 7% larger than all-electron PySCF's, by up to 0.6 eV, and some metals' were off by as large a share or more. A small shift whose initial- and final-state parts nearly cancel can be off by a larger one. A member with unlike atoms of an element gives the sort that its note names. Unless the quantity names an element, that atom can be of another element from one member to the next, as the one that binds comes first. Outside metals each face has its own zero, its vacuum level, so a change of binding energy between faces includes that of their potentials, and spectra wouldn't show it as it stands. Members can differ in their site and coverage, and their own records have the known errors."], "members": [{"member": "Ru(0001), with a quarter layer of O in hcp hollows (2×2)", "note": "1s of F in ClF3, bonded to Ru of the surface; counted from free ClF3's F bonded to Cl (the one at 692.35 eV in r²SCAN, 1.71 Å from its heavy neighbour); its own record has a doubt; its sort is unchecked against measurements", "r²SCAN": -4.53, "RPBE": -4.59, "PBEsol": -4.36}, {"member": "Ir(111), with a quarter layer of O in fcc hollows (2×2)", "note": "1s of F in ClF3, bonded to Ir of the surface; counted from free ClF3's F bonded to Cl (the one at 692.36 eV in r²SCAN, 1.71 Å from its heavy neighbour); its own record has a doubt; its sort is unchecked against measurements", "r²SCAN": -4.06, "RPBE": -4.14, "PBEsol": -3.93}], "agreement": {"margin": 0.1, "all methods": {"on_each_member's_sign": {"agree": 2, "disagree": 0}, "on_each_pair's_order": {"agree": 1, "disagree": 0}}, "RPBE against r²SCAN": {"on_each_member's_sign": {"agree": 2, "disagree": 0}, "on_each_pair's_order": {"agree": 1, "disagree": 0}, "mean_difference": -0.07, "mean_absolute_difference_as_percent_of_the_mean_size": 1.6, "mean_absolute_difference_in_changes_between_members_as_percent_of_their_mean_size": 4.3}, "PBEsol against r²SCAN": {"on_each_member's_sign": {"agree": 2, "disagree": 0}, "on_each_pair's_order": {"agree": 1, "disagree": 0}, "mean_difference": 0.15, "mean_absolute_difference_as_percent_of_the_mean_size": 3.5, "mean_absolute_difference_in_changes_between_members_as_percent_of_their_mean_size": 8.5}}}, {"quantity": "Cl 2p3/2 binding energy from the Fermi level, in eV", "methods_and_checks": ["Plane-wave PAW DFT in VASP 6.6.1, as the difference of total energies with and without a core hole, corrected on a surface for the hole's periodic images. Each functional takes the same structure, which r²SCAN+rVV10 in our DFT code relaxed, mostly from a learned potential's proposal. Each element's binding energies are tied to one measured line, so the functionals' agreement on their size shows little, and it's their changes between members that test them. The runs have a frozen core, and on our test molecules r²SCAN's 2p shifts of Al, Si, P and S were on average 6 to 7% larger than all-electron PySCF's, by up to 0.6 eV, and some metals' were off by as large a share or more. A small shift whose initial- and final-state parts nearly cancel can be off by a larger one. A member with unlike atoms of an element gives the sort that its note names. Unless the quantity names an element, that atom can be of another element from one member to the next, as the one that binds comes first. Outside metals each face has its own zero, its vacuum level, so a change of binding energy between faces includes that of their potentials, and spectra wouldn't show it as it stands. Members can differ in their site and coverage, and their own records have the known errors."], "members": [{"member": "Ru(0001), with a quarter layer of O in hcp hollows (2×2)", "note": "2p3/2 of Cl in ClF3 (which has no bond to the surface), bonded to 2 F; its own record has a doubt; its sort is unchecked against measurements", "r²SCAN": 200.9, "RPBE": 200.82, "PBEsol": 200.89}, {"member": "Ir(111), with a quarter layer of O in fcc hollows (2×2)", "note": "2p3/2 of Cl in ClF3 (which has no bond to the surface), bonded to 2 F; its own record has a doubt; its sort is unchecked against measurements", "r²SCAN": 201.12, "RPBE": 201.02, "PBEsol": 201.06}], "agreement": {"margin": 0.1, "all methods": {"on_each_member's_sign": {"agree": 2, "disagree": 0}, "on_each_pair's_order": {"agree": 1, "disagree": 0}}, "RPBE against r²SCAN": {"on_each_member's_sign": {"agree": 2, "disagree": 0}, "on_each_pair's_order": {"agree": 1, "disagree": 0}, "mean_difference": -0.09, "mean_absolute_difference_as_percent_of_the_mean_size": 0.0, "mean_absolute_difference_in_changes_between_members_as_percent_of_their_mean_size": 9.1}, "PBEsol against r²SCAN": {"on_each_member's_sign": {"agree": 2, "disagree": 0}, "on_each_pair's_order": {"agree": 1, "disagree": 0}, "mean_difference": -0.035, "mean_absolute_difference_as_percent_of_the_mean_size": 0.0, "mean_absolute_difference_in_changes_between_members_as_percent_of_their_mean_size": 22.7}}}, {"quantity": "shift from free ClF3's Cl bonded to 3 F, in eV", "methods_and_checks": ["Plane-wave PAW DFT in VASP 6.6.1, as the difference of total energies with and without a core hole, corrected on a surface for the hole's periodic images. Each functional takes the same structure, which r²SCAN+rVV10 in our DFT code relaxed, mostly from a learned potential's proposal. Each element's binding energies are tied to one measured line, so the functionals' agreement on their size shows little, and it's their changes between members that test them. The runs have a frozen core, and on our test molecules r²SCAN's 2p shifts of Al, Si, P and S were on average 6 to 7% larger than all-electron PySCF's, by up to 0.6 eV, and some metals' were off by as large a share or more. A small shift whose initial- and final-state parts nearly cancel can be off by a larger one. A member with unlike atoms of an element gives the sort that its note names. Unless the quantity names an element, that atom can be of another element from one member to the next, as the one that binds comes first. Outside metals each face has its own zero, its vacuum level, so a change of binding energy between faces includes that of their potentials, and spectra wouldn't show it as it stands. Members can differ in their site and coverage, and their own records have the known errors."], "members": [{"member": "Ru(0001), with a quarter layer of O in hcp hollows (2×2)", "note": "2p3/2 of Cl in ClF3 (which has no bond to the surface), bonded to 2 F; counted from free ClF3's Cl bonded to 3 F; its own record has a doubt; its sort is unchecked against measurements", "r²SCAN": -6.68, "RPBE": -6.65, "PBEsol": -6.39}, {"member": "Ir(111), with a quarter layer of O in fcc hollows (2×2)", "note": "2p3/2 of Cl in ClF3 (which has no bond to the surface), bonded to 2 F; counted from free ClF3's Cl bonded to 3 F; its own record has a doubt; its sort is unchecked against measurements", "r²SCAN": -5.96, "RPBE": -6.0, "PBEsol": -5.78}], "agreement": {"margin": 0.1, "all methods": {"on_each_member's_sign": {"agree": 2, "disagree": 0}, "on_each_pair's_order": {"agree": 1, "disagree": 0}}, "RPBE against r²SCAN": {"on_each_member's_sign": {"agree": 2, "disagree": 0}, "on_each_pair's_order": {"agree": 1, "disagree": 0}, "mean_difference": -0.005, "mean_absolute_difference_as_percent_of_the_mean_size": 0.6, "mean_absolute_difference_in_changes_between_members_as_percent_of_their_mean_size": 9.7}, "PBEsol against r²SCAN": {"on_each_member's_sign": {"agree": 2, "disagree": 0}, "on_each_pair's_order": {"agree": 1, "disagree": 0}, "mean_difference": 0.235, "mean_absolute_difference_as_percent_of_the_mean_size": 3.7, "mean_absolute_difference_in_changes_between_members_as_percent_of_their_mean_size": 15.3}}}, {"quantity": "shift from the substrate's own line, of a surface atom that the species has changed, in eV", "methods_and_checks": ["Plane-wave PAW DFT in VASP 6.6.1, as the difference of total energies with and without a core hole, corrected on a surface for the hole's periodic images. Each functional takes the same structure, which r²SCAN+rVV10 in our DFT code relaxed, mostly from a learned potential's proposal. Each element's binding energies are tied to one measured line, so the functionals' agreement on their size shows little, and it's their changes between members that test them. The runs have a frozen core, and on our test molecules r²SCAN's 2p shifts of Al, Si, P and S were on average 6 to 7% larger than all-electron PySCF's, by up to 0.6 eV, and some metals' were off by as large a share or more. A small shift whose initial- and final-state parts nearly cancel can be off by a larger one. A member with unlike atoms of an element gives the sort that its note names. Unless the quantity names an element, that atom can be of another element from one member to the next, as the one that binds comes first. Outside metals each face has its own zero, its vacuum level, so a change of binding energy between faces includes that of their potentials, and spectra wouldn't show it as it stands. Members can differ in their site and coverage, and their own records have the known errors."], "members": [{"member": "Ru(0001), with a quarter layer of O in hcp hollows (2×2)", "note": "3d5/2 of surface Ru bonded to 9 Ru, and to F of the species; its own record has a doubt; its sort is unchecked against measurements", "r²SCAN": -0.17, "RPBE": -0.15, "PBEsol": -0.12}, {"member": "Ir(111), with a quarter layer of O in fcc hollows (2×2)", "note": "4f7/2 of surface Ir bonded to 9 Ir, and to F of the species; its own record has a doubt; its sort is unchecked against measurements", "r²SCAN": -0.21, "RPBE": -0.22, "PBEsol": -0.2}], "agreement": {"margin": 0.1, "all methods": {"on_each_member's_sign": {"agree": 2, "disagree": 0}, "on_each_pair's_order": {"agree": 0, "disagree": 0, "too_close_to_tell": 1}}, "RPBE against r²SCAN": {"on_each_member's_sign": {"agree": 2, "disagree": 0}, "on_each_pair's_order": {"agree": 0, "disagree": 0, "too_close_to_tell": 1}, "mean_difference": 0.005, "mean_absolute_difference_as_percent_of_the_mean_size": 7.9, "mean_absolute_difference_in_changes_between_members_as_percent_of_their_mean_size": null}, "PBEsol against r²SCAN": {"on_each_member's_sign": {"agree": 2, "disagree": 0}, "on_each_pair's_order": {"agree": 0, "disagree": 0, "too_close_to_tell": 1}, "mean_difference": 0.03, "mean_absolute_difference_as_percent_of_the_mean_size": 15.8, "mean_absolute_difference_in_changes_between_members_as_percent_of_their_mean_size": null}}}]}